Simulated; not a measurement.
{"formula": "CuInNpSe3", "space_group": "Cmcm", "property": "Bader charges", "method": {"name": "r²SCAN+rVV10, with Bader's analysis of the density", "program": "our DFT code", "known_error": "In our tests on over 100 crystals, our DFT code's and VASP's mean charges of an element differed by 0.01 e in the median, and by about 0.3 e at most, in perchlorates, where our DFT code's match a calculation with all the electrons."}, "notes": ["A Bader charge is not an oxidation state: in a salt it's usually smaller, and in an alloy it also counts how the atoms share the space.", "Our own script averages the atoms' charges, and gives any maximum of the density on a bond between two like atoms of a non-metal or metalloid to those atoms.", "The values leave out spin–orbit coupling.", "The remaining notes are on the crystal's structure and ground state.", "A partly filled 5f shell has several states in r²SCAN, and a calculation can end in one that is up to 0.1 eV per atom above the lowest, with another gap and another ranking of the magnetic orders.", "The ground state's moments on neptunium are the spins alone, without the orbital moments that spin–orbit coupling brings. The real moments on neptunium, and their order, may be quite different, or they may vanish.", "r²SCAN puts the filled 5f levels of neptunium too high and the empty ones too low, so the real gap may be much wider than r²SCAN's.", "r²SCAN+rVV10 can choose the wrong magnetic order, or give one to a crystal that really has none."], "caution": "The crystal's structure or ground state is in some doubt; see the notes after the results.", "values": {"mean_charges_e": {"Cu": 0.32, "In": 0.69, "Np": 1.84, "Se": -0.95}, "mean_basin_volumes_Å3": {"Cu": 14.1, "In": 27.4, "Np": 19.8, "Se": 30.0}}, "structure": {"cell": {"a": 4.051, "b": 14.107, "c": 10.592}, "sites": [["Cu", "4c", 0, 0.4656, 0.25], ["In", "4c", 0, 0.7498, 0.25], ["Np", "4a", 0, 0, 0], ["Se", "4c", 0, 0.068, 0.25], ["Se", "8f", 0, 0.3674, 0.0626]], "relaxed_in": "r²SCAN+rVV10", "starting_structure": "a calculated one from the Alexandria database"}, "ground_state": {"method": "r²SCAN+rVV10", "program": "our DFT code", "energy_above_hull_meV_per_atom": 84, "magnetic_order": "antiferromagnetic"}, "notes_on_the_results": {"notes": ["The remaining notes are on the crystal's structure and ground state.", "The ground state's band edges weren't searched for again with spin–orbit coupling, so its gap with that may be too wide."]}, "run_times": {"this_property": ["Our DFT code, r²SCAN+rVV10 single point with Bader charges (24 atoms, 72 k-points, spin-polarised): 14 min on 16 vCPUs (Intel Xeon)."]}}